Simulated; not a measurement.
{"formula": "Hf3SnO8", "space_group": "P2", "property": "point defect", "of": {"defect": "Sb on Sn's site"}, "method": {"name": "r²SCAN supercell at one k-point, searched from several starting structures in PBEsol, relaxed in VASP, given its energies by single points in our DFT code, corrected for its size, and set against HSE06's band edges", "program": "VASP 6.6.1 for the supercells' structures, with our DFT code for their energies, our DFT code for the band edges and the permittivity, and pydefect 0.10.1 for the correction", "known_error": "Twenty donors' levels were 0.15 eV from measured ones on average, but the seven deeper than 0.1 eV were 0.4 off and the worst 1.4; formation energies were 0.5 eV off for Schottky and Frenkel pairs, nearly all in halides, and a like calculation of neutral oxygen vacancies was 0.8 eV off. All those tests but the oxygen vacancies' had VASP's energies for the supercells, and not our DFT code's. The cells weren't relaxed again in our DFT code, which would usually change the energies only slightly. A capture's relaxation and emission peak are more sensitive to that."}, "notes": ["Charges from +1 to −1 were calculated, in a supercell of 96 atoms whose images lie 11.3 Å apart. There, at one mean-value k-point, away from Γ, VASP relaxed eleven defect structures with PBEsol, and then, with r²SCAN, the best at each charge that the defect held. A relaxation stops, often at its first step in the second functional, once it is predicted to gain under 4 meV more in the first or 8 meV in the second, and that gain is counted. One that runs out of steps may have up to 50 meV left. The size correction (after Kumagai and Oba) uses a static permittivity of 17 to 21 by axis.", "The remaining notes are on the crystal's structure and ground state.", "The gap in r²SCAN is typically 20 to 30% too narrow, by our tests."], "caution": "Some of these results are doubtful; see the notes after them.", "values": {"host_band_gap_eV": 5.51, "stable_charges": [1, -1], "transition_levels": [{"charges": "+1/-1", "above_valence_band_eV": 3.95, "below_conduction_band_eV": 1.56}], "formation_energy_with_fermi_level_at_valence_band_top_eV": {"+1": -3.21, "0": 1.12, "-1": 4.7}, "formation_energy_with_fermi_level_in_mid_gap_eV": -0.45, "growth_for_these_energies": {"favours_the_defect": "most", "chemical_potentials_from_elements_at_0_K_eV": {"Sb": -2.3, "Sn": -3.41}, "in_equilibrium_with": ["the phases into which the crystal would decompose, in its place", "solid SnO₂ from the Materials Project", "solid SbO₂ from the Materials Project"]}, "capture_of_a_carrier": {"charge_before": -1, "captures": "hole", "zero_phonon_line_eV": 3.59, "relaxation_energy_eV": null, "mean_phonon_energy_meV": null, "huang_rhys_factor": null, "classical_barrier_to_nonradiative_capture_eV": null, "emission_peak_if_radiative_eV": null, "emission_width_at_300_K_eV": null}}, "structure": {"cell": {"a": 4.882, "b": 5.728, "c": 5.217, "beta": 90.51}, "sites": [["Hf", "1a", 0, 0, 0], ["Hf", "1b", 0, 0.6424, 0.5], ["Hf", "1c", 0.5, 0.4998, 0], ["Sn", "1d", 0.5, 0.1474, 0.5], ["O", "2e", 0.2208, 0.7115, 0.83], ["O", "2e", 0.231, 0.9239, 0.329], ["O", "2e", 0.2729, 0.4225, 0.3251], ["O", "2e", 0.2752, 0.2105, 0.8249]], "relaxed_in": "r²SCAN", "starting_structure": "a calculated one from the Materials Project"}, "ground_state": {"method": "r²SCAN", "program": "our DFT code", "energy_above_hull_meV_per_atom": 34, "magnetic_order": "none"}, "notes_on_the_results": {"notes": ["Aligned by the mean electrostatic potential, HSE06's valence-band top lies 0.75 eV below r²SCAN's, and its conduction-band bottom 0.34 eV above r²SCAN's, whose gap is 4.41 eV with the supercell's settings. These values leave out spin–orbit coupling, which hardly changes the ground state's gap. Unless it is said below, a deep level stays put while those edges move, so its depth changes by that edge's shift.", "The formation energies and levels are from single points in our DFT code with r²SCAN, at the same k-point, on the structures that VASP relaxed: the perfect cell's and the defect's at charges of +1, 0 and −1. The elements' energies are our DFT code's too, as the chemical potentials are. The structures, the spins, the orbitals that decide which states count and the relaxation that follows a capture are VASP's. So are r²SCAN's own gap and band edges above, and the energy by which the perfect crystal traps a carrier, which therefore compares only roughly with the energies here.", "The level (+1/−1) takes more than one electron at once (negative U), and there the charge 0 lies 0.37 eV higher.", "At a charge of +1, it has 6 O at 1.99 to 2.05 Å, where Sn had 6 O at 2.03 to 2.13 Å. At a charge of −1, it has 6 O at 2.18 to 2.28 Å, where Sn had 6 O at 2.03 to 2.13 Å.", "These energies put the crystal 34 meV per atom above its competing phases of other formulas, so it is taken as level with them, which narrows the chemical potentials' range or fixes them.", "At a charge of −1 the defect can capture a hole from the valence-band top, which frees 3.59 eV. The energy that the atoms then give to phonons is too sensitive to the small forces that were left on the initial structure, so it isn't given, and nor is what follows from it. Any error in HSE06's gap passes into these energies. This capture is at the level (0/−1), 3.59 eV above the valence-band top and 1.92 eV below the conduction-band bottom. That isn't among the levels above, since the state at a charge of 0 misses being stable by 0.37 eV where it comes nearest. In that state, with one unpaired electron and 31% of the atoms' spin on one Sb, it has 6 O at 2.10 to 2.16 Å, where Sn had 6 O at 2.03 to 2.13 Å. The hole is taken from its band's edge, though by this method it first traps itself in this crystal, by 0.74 eV, which would lower the zero-phonon line by as much.", "O₂ is taken as no richer than at 1000 K and 1 bar, and all else is at 0 K. With the Fermi level less than 3.21 eV above the valence-band top, or less than 0.81 eV below the conduction-band bottom, its energy is below zero, so it would form until it had pushed the Fermi level back.", "Only the nearest neighbours are listed, so longer bonds may be left out. HSE06 often makes so wide a gap too narrow, by a few tenths of an eV or, in the widest, by over 2 eV, so levels may lie further from one edge or both than is given, and one just inside the true gap may be missed. The edges' error also passes into the formation energies of charged states, and of those with a shallow or localised carrier."]}, "run_times": {"this_property": ["Our DFT code, r²SCAN single point, 5 runs: from 16 s (12 atoms, 72 k-points) to 73 s (96 atoms, 1 k-point, spin-polarised) on 4 vCPUs (Intel Xeon), summing to 3.6 min.", "Our DFT code, HSE06 single point with band energies (12 atoms, 36 k-points, bands at 2 k-points): 48 s on 16 vCPUs (AMD EPYC).", "Our DFT code, r²SCAN single point with band energies (12 atoms, 128 k-points, bands at 4 k-points): 18 s on 4 vCPUs (Intel Xeon 6975P-C).", "Our DFT code, r²SCAN DFPT Γ-point phonons, permittivity and Born charges with their ground state (12 atoms, 72 k-points, further k-points of its own for the field's response): 28 s on 16 vCPUs (AMD EPYC).", "pydefect, finite-size charge corrections, 11 runs: 2 s each on 4 vCPUs (Intel Xeon), summing to 22 s.", "Its runs, timed or not, include those on the perfect crystal, and any on an element, but not those behind its hull of competing phases."]}}